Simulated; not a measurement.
{"formula": "Mn2FeWO6", "space_group": "P1", "property": "orbital make-up of the electronic states", "method": {"name": "r²SCAN+U (U = 1.7 eV on Mn, 2.5 eV on Fe and 3 eV on W), with Löwdin's projections of the states", "program": "our DFT code", "known_error": "In our tests on eleven compounds of Cr to Ni, VASP's U, which acts on other orbitals than our DFT code's, gave the d states 1 to 9 points more of the valence edge, in one made the lowest empty state another band's, and moved the d states' centre up by up to 0.4 eV and the anion's p down by up to 0.6 in the five where those were compared, while another choice of orbitals often changes a share by 10 to 60% of itself."}, "notes": ["Our DFT code projects the states on free atoms' orbitals, made orthogonal by Löwdin's method, and our own script averages over energy, so counts and shares are approximate.", "A shell's centre is the mean energy of the middle 80% of its filled states, over all its element's atoms, and its marks are the means around their 10% and 90% points. Its count includes its share of the bonds, so a formally empty shell has one too.", "What a shell has below the lowest energy that is counted, as in the 2s bands of N, O and F, is left out, so its count can be short.", "Energies are from the valence-band top, and states are counted down to −12 eV. A shell may have gaps between its marks, so its centre is a mean and needn't be a level. Weight in a distant band can pull a mark far out, and the centre too.", "The U lowers the filled states of the shell that it acts on and raises the empty ones, so these figures depend on its size.", "The shares of the highest filled and the lowest empty state are means over any states that are degenerate with them. Those within 0.3 eV can differ, since a flatter band nearby can outweigh that state.", "The rest of the states lies in shells that aren't named, such as most elements' outer s, or in no orbital, as between the atoms. Most metals' empty p shells aren't projected on, so their neighbours' counts and shares take in part of that weight.", "These states are calculated without spin–orbit coupling, which would split W 5d.", "The remaining notes are on the crystal's structure and ground state.", "In our tests on oxides, the gap in r²SCAN with a U missed measured ones by 0.5 eV on average, and was about as often too wide as too narrow.", "With spin–orbit coupling a gap in r²SCAN+U is usually too narrow, so it needn't be nearer the real one than the gap without.", "r²SCAN+U can choose the wrong magnetic order, or give one to a crystal that really has none.", "With a U, an order of the d orbitals can distort a crystal far more than it really does."], "caution": "The crystal's structure or ground state is in some doubt; see the notes after the results.", "values": {"filled_shells": {"Mn 3d": {"electrons_per_atom": 5.2, "centre_eV": -2.91, "lower_mark_eV": -5.5, "upper_mark_eV": -0.9}, "Fe 3d": {"electrons_per_atom": 6.2, "centre_eV": -3.45, "lower_mark_eV": -6.3, "upper_mark_eV": -0.4}, "W 5d": {"electrons_per_atom": 3.0, "centre_eV": -6.13, "lower_mark_eV": -7.2, "upper_mark_eV": -2.8}, "O 2p": {"electrons_per_atom": 5.1, "centre_eV": -4.38, "lower_mark_eV": -6.8, "upper_mark_eV": -1.8}}, "shares_within_0.3_eV_of_the_valence_band_top_percent": {"Fe 3d": 77, "O 2p": 15, "Mn 3d": 5, "W 5d": 2, "the rest": 1}, "shares_within_0.3_eV_of_the_conduction_band_bottom_percent": {"W 5d": 60, "O 2p": 22, "Fe 3d": 5, "Mn 3d": 3, "the rest": 10}, "shares_of_the_highest_filled_state_percent": {"Fe 3d": 75, "O 2p": 17, "Mn 3d": 6, "W 5d": 1, "the rest": 1}, "shares_of_the_lowest_empty_state_percent": {"W 5d": 60, "O 2p": 19, "Fe 3d": 7, "Mn 3d": 2, "the rest": 13}}, "structure": {"cell": {"a": 5.286, "b": 5.292, "c": 5.53, "alpha": 117.43, "beta": 91.47, "gamma": 119.3}, "sites": [["Mn", "1a", 0, 0, 0], ["Mn", "1a", 0.4925, 0.9879, 0.4834], ["Fe", "1a", 0.7721, 0.546, 0.3276], ["W", "1a", 0.2813, 0.5623, 0.8448], ["O", "1a", 0.0815, 0.7247, 0.1225], ["O", "1a", 0.1635, 0.7041, 0.6335], ["O", "1a", 0.399, 0.4705, 0.1296], ["O", "1a", 0.5326, 0.4598, 0.6458], ["O", "1a", 0.6447, 0.0334, 0.1155], ["O", "1a", 0.9291, 0.1088, 0.6478]], "relaxed_in": "r²SCAN+U (U = 1.7 eV on Mn, 2.5 eV on Fe and 3 eV on W)", "starting_structure": "a calculated one from the Materials Project"}, "ground_state": {"method": "r²SCAN+U", "program": "our DFT code", "energy_above_hull_meV_per_atom": 33, "magnetic_order": "antiferromagnetic"}, "notes_on_the_results": {"notes": ["The remaining notes are on the crystal's structure and ground state.", "The crystal's relaxation began in space group R3 with 10 atoms in the primitive cell, and didn't keep that symmetry.", "The lowest calculated mixture of competing phases rests on the fitted energy of Fe, with which that metal's compounds are usually off by 0.1 eV for each of its atoms, and seldom by over 0.3. Alloys and other metal-rich compounds of Fe are left out in r²SCAN+U, and one of them might lower the mixture.", "The electrons with a U may settle in several states, and this is the lowest that a search found in this cell."]}, "run_times": {"this_property": ["Our DFT code, r²SCAN+U single point with density of states (20 atoms, 108 k-points, 864-point k-mesh for the density of states, spin-polarised): 4.7 min on 16 vCPUs (AMD EPYC)."]}}